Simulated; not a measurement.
{"formula": "ZnGaPS", "space_group": "R3m", "property": "infrared spectrum", "method": {"name": "r²SCAN, from the harmonic vibrations at Γ and the Born charges", "program": "dft", "known_error": "In our tests of r²SCAN on 200 measured infrared and Raman lines of 41 crystals, half of the frequencies were within 1.6% and nine in ten within 7%, soft ones worst, but no intensity was compared with a measurement."}, "notes": ["By symmetry, the optical modes are 3A1 + 3E, seen in both Raman and infrared spectra.", "Only a few kinds of bond are examined in naming a mode's motion, so it may also stretch others.", "The lines are at their harmonic, transverse frequencies. Stability away from Γ wasn't calculated. Intensities are areas, averaged over directions and for a mole of the formula as it's written. A relative one has the largest as 100. Brackets give the direction of the field that is absorbed. Only the main shares of the kinetic energy are given.", "The remaining notes are on the crystal's structure and ground state.", "The gap in r²SCAN is typically 20 to 30% too narrow, by our tests."], "caution": "Some of these results are doubtful; see the notes after them.", "values": {"infrared_active_lines": 6, "strongest_line_cm-1": 375, "its_intensity_km_per_mol": 426, "total_intensity_km_per_mol": 1240, "highest_polar_longitudinal_frequency_cm-1": 403, "lines": [{"frequency_cm-1": 78, "symmetry": "E (⊥ c)", "relative_intensity": 0, "raman_active": true, "kinetic_energy": "Zn 41%, Ga 36%"}, {"frequency_cm-1": 213, "symmetry": "A1 (∥ c)", "relative_intensity": 2, "raman_active": true, "kinetic_energy": "Zn 57%, Ga 39%"}, {"frequency_cm-1": 258, "symmetry": "E (⊥ c)", "relative_intensity": 88, "raman_active": true, "kinetic_energy": "S 73%, Zn 26%"}, {"frequency_cm-1": 308, "symmetry": "A1 (∥ c)", "relative_intensity": 98, "raman_active": true, "kinetic_energy": "S 62%, Ga 25%"}, {"frequency_cm-1": 361, "symmetry": "A1 (∥ c)", "relative_intensity": 4, "raman_active": true, "kinetic_energy": "P 76%, S 18%", "motion": "stretches Zn–P"}, {"frequency_cm-1": 375, "symmetry": "E (⊥ c)", "relative_intensity": 100, "raman_active": true, "kinetic_energy": "P 71%, Ga 29%", "motion": "stretches Ga–P"}]}, "structure": {"cell": {"a": 3.834, "c": 18.836}, "sites": [["Zn", "3a", 0, 0, 0], ["Ga", "3a", 0, 0, 0.4972], ["P", "3a", 0, 0, 0.1242], ["S", "3a", 0, 0, 0.6218]], "relaxed_in": "r²SCAN", "starting_structure": "a calculated one from the Materials Project"}, "ground_state": {"method": "r²SCAN", "program": "dft", "energy_above_hull_meV_per_atom": 25, "magnetic_order": "none"}, "notes_on_the_results": {"notes": ["The second strongest line, at 308 cm⁻¹, is 98% as strong as the strongest, so a small error could make them change places.", "The Born charges, as means over directions and each element's atoms, are 1.93 for Zn, 2.30 for Ga, −1.99 for P and −2.24 for S."]}, "run_times": {"this_property": ["r²SCAN DFPT Γ-point phonons, permittivity and Born charges with their ground state (4 atoms, 196 k-points, further k-points of its own for the field's response): 31 s on 4 vCPUs (AMD EPYC)."]}}